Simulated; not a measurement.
{"formula": "MgNb2O6", "space_group": "Pbcn", "property": "Bader charges", "method": {"name": "r²SCAN, with Bader's analysis of the density", "program": "our DFT code", "known_error": "In our tests on over 100 crystals, our DFT code's and VASP's mean charges of an element differed by 0.01 e in the median, and by about 0.3 e at most, in perchlorates, where our DFT code's match a calculation with all the electrons."}, "notes": ["A Bader charge is not an oxidation state: in a salt it's usually smaller, and in an alloy it also counts how the atoms share the space.", "Our own script averages the atoms' charges, and gives any maximum of the density on a bond between two like atoms of a non-metal or metalloid to those atoms.", "The remaining notes are on the crystal's structure and ground state.", "In a wide-gap oxide of Ti, V, Nb, Ta, Mo or W, the gap in r²SCAN is typically 0 to 15% below the measured edge of absorption, by our tests."], "structure": {"cell": {"a": 14.218, "b": 5.716, "c": 5.028}, "sites": [["Mg", "4c", 0, 0.1654, 0.25], ["Nb", "8d", 0.1597, 0.3161, 0.748], ["O", "8d", 0.0793, 0.1154, 0.5904], ["O", "8d", 0.0958, 0.3948, 0.0714], ["O", "8d", 0.2444, 0.3751, 0.4202]], "relaxed_in": "r²SCAN", "starting_structure": "a measured one from the Crystallography Open Database"}, "values": {"mean_charges_e": {"Mg": 1.78, "Nb": 2.86, "O": -1.25}, "mean_basin_volumes_Å3": {"Mg": 4.7, "Nb": 9.2, "O": 13.2}}, "ground_state": {"method": "r²SCAN", "program": "our DFT code", "energy_above_hull_meV_per_atom": 0, "magnetic_order": "none"}, "run_times": {"this_property": ["Our DFT code, r²SCAN single point with Bader charges (36 atoms, 100 k-points): 20 s on 16 vCPUs (AMD EPYC)."]}}